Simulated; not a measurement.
{"formula": "K2CaCdSb2", "space_group": "P-4m2", "property": "Mössbauer parameters", "of": {"nucleus": "121Sb"}, "method": {"name": "r²SCAN+rVV10", "program": "dft", "known_error": "In our tests its isomer shifts missed 16 measured ones by 0.5 mm/s on average, and its quadrupole couplings missed 83 measured ones of various elements, three of them Sb's, by 10% in the median."}, "notes": ["The parameters are for atoms at rest. Velocities are for the γ ray of 37.13 keV. The coupling is eQVzz, for the ground level's tabulated quadrupole moment Q of −543 mb (Stone, IAEA, INDC(NDS)-0833, 2021).", "The isomer shift is against InSb, from the density at the nucleus by a straight line that is fitted to the measured shifts of 16 sites. In our tests that line put InSb itself at +0.47 mm/s, and not at zero. How well it ranks similar crystals hasn't been tested.", "Spin–orbit coupling is left out, which can move the gradients at and beside Sb. In our tests it moved some heavy elements' by next to nothing, and Bi's in Bi₂Se₃ by over half.", "The remaining notes are on the crystal's structure and ground state.", "Without spin–orbit coupling, a narrow gap in r²SCAN+rVV10 of a compound of Sb, Te, Hg or Tl can be too wide as well as too narrow.", "With spin–orbit coupling a gap in r²SCAN+rVV10 is usually too narrow, so it needn't be nearer the real one than the gap without."], "values": {"sites": {"Sb": {"isomer_shift_mm_per_s": 0.75, "quadrupole_coupling_mm_per_s": 11.48, "Vzz_1e21_V_per_m2": -26.2, "asymmetry": 0.69, "Vzz_axis": "at right angles to c"}}}, "structure": {"cell": {"a": 4.954, "c": 8.315}, "sites": [["K", "2g", 0, 0.5, 0.354], ["Ca", "1a", 0, 0, 0], ["Cd", "1b", 0.5, 0.5, 0], ["Sb", "2g", 0, 0.5, 0.7866]], "relaxed_in": "r²SCAN+rVV10", "starting_structure": "a calculated one from the Open Quantum Materials Database"}, "ground_state": {"method": "r²SCAN+rVV10", "program": "dft", "energy_above_hull_meV_per_atom": 0, "magnetic_order": "none"}, "notes_on_the_results": {"notes": ["By Löwdin's projections, Sb's valence shell holds 1.71 s and 4.49 p electrons, of which the p orbital along the axis of Vzz holds 1.61 electrons, and the two across it 1.44 each on average. These counts move charge from anions to cations, so they compare only between sites with like neighbours, and to about 0.03 electron. In our tests an imbalance of under 0.2 electron followed the gradient poorly. In a few test crystals an s electron was worth about −19 mm/s of shift, and a p electron +1."]}, "run_times": {"this_property": ["r²SCAN+rVV10 single point with electric field gradients (6 atoms, 192 k-points): 17 s on 4 vCPUs (Intel Xeon).", "r²SCAN+rVV10 single point (6 atoms, 192 k-points): 24 s on 4 vCPUs (Intel Xeon).", "Together these used 2.7 vCPU-minutes."]}}